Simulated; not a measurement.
{"formula": "C15H19N", "space_group": "P-1", "property": "relaxed structure and formation energy", "method": {"name": "r²SCAN+rVV10", "program": "dft", "known_error": "On molecular and organic crystals with hydrogen in our tests, none with a Hubbard U, it put 14 formation energies 0.1 eV per atom below their measured enthalpies, and made volumes 5% too small, on average. Its competing phases and elements may have used any of our builds. Put on one zero, their energies agreed within 0.13 meV per atom in nine of ten, but about one magnetic run in fifty ended in another state."}, "notes": ["The hull is built from a list of measured and predicted phases of these elements, in the same method. Most of those were relaxed by a learned potential and then loosely by DFT, which in a few left the potential's cell as it was.", "The formation energy leaves out zero-point energy, which matters with so much hydrogen.", "The cohesive energy is relative to free atoms, and not to free molecules.", "An organic compound can lie far above the hull and still keep, since its bonds change only over high barriers.", "The groups are judged by their atoms' distances, and leave out bonds to metals.", "A label such as C1 counts that element's sites, in the structure's order.", "The formation energy is relative to graphite, H₂ molecules and N₂ molecules.", "Our list of phases has no other structure of this formula, so none was compared.", "In a crystal of molecules, the gap in r²SCAN+rVV10 was typically 35 to 45% narrower than by G₀W₀ in our tests."], "structure": {"cell": {"a": 5.693, "b": 10.206, "c": 10.755, "alpha": 68.99, "beta": 87.6, "gamma": 79.82}, "sites": [["C", "2i", 0.0226, 0.1416, 0.3414], ["C", "2i", 0.0271, 0.8124, 0.9298], ["C", "2i", 0.0582, 0.7873, 0.0753], ["C", "2i", 0.1638, 0.2273, 0.1167], ["C", "2i", 0.1675, 0.8995, 0.7042], ["C", "2i", 0.1883, 0.2044, 0.2516], ["C", "2i", 0.1924, 0.8763, 0.8387], ["C", "2i", 0.2726, 0.4231, 0.6125], ["C", "2i", 0.2923, 0.3179, 0.543], ["C", "2i", 0.3382, 0.5641, 0.1287], ["C", "2i", 0.3429, 0.6961, 0.263], ["C", "2i", 0.3817, 0.8292, 0.2853], ["C", "2i", 0.4303, 0.5036, 0.7882], ["C", "2i", 0.4369, 0.4171, 0.6997], ["C", "2i", 0.4686, 0.7844, 0.4296], ["H", "2i", 0.0405, 0.1248, 0.4462], ["H", "2i", 0.0341, 0.8898, 0.0897], ["H", "2i", 0.0811, 0.2703, 0.8671], ["H", "2i", 0.1117, 0.5034, 0.5937], ["H", "2i", 0.1448, 0.2573, 0.5752], ["H", "2i", 0.1901, 0.5091, 0.1785], ["H", "2i", 0.1934, 0.6544, 0.326], ["H", "2i", 0.2184, 0.9086, 0.2662], ["H", "2i", 0.2635, 0.3742, 0.4353], ["H", "2i", 0.295, 0.2753, 0.0468], ["H", "2i", 0.2976, 0.9492, 0.6349], ["H", "2i", 0.2733, 0.4923, 0.8512], ["H", "2i", 0.3376, 0.2359, 0.2863], ["H", "2i", 0.3422, 0.9062, 0.8749], ["H", "2i", 0.3476, 0.562, 0.0279], ["H", "2i", 0.3346, 0.7316, 0.4955], ["H", "2i", 0.4196, 0.6176, 0.733], ["H", "2i", 0.4826, 0.8781, 0.4539], ["H", "2i", 0.4834, 0.1235, 0.7839], ["N", "2i", 0.2963, 0.7111, 0.1252]], "relaxed_in": "r²SCAN+rVV10", "before_relaxation": {"source": "a measured one from the Crystallography Open Database", "space_group": "P-1", "cell": {"a": 5.811, "b": 10.403, "c": 10.865, "alpha": 68.86, "beta": 87.53, "gamma": 79.42}, "sites": [["C", "2i", 0.0225, 0.1454, 0.3371], ["C", "2i", 0.0335, 0.8123, 0.9297], ["C", "2i", 0.0664, 0.7894, 0.0736], ["C", "2i", 0.1547, 0.227, 0.1143], ["C", "2i", 0.1641, 0.8952, 0.7054], ["C", "2i", 0.1819, 0.2057, 0.2468], ["C", "2i", 0.1919, 0.8742, 0.8374], ["C", "2i", 0.2745, 0.4198, 0.6172], ["C", "2i", 0.2912, 0.3152, 0.5499], ["C", "2i", 0.3408, 0.5678, 0.1285], ["C", "2i", 0.3475, 0.6986, 0.2599], ["C", "2i", 0.3865, 0.8295, 0.2808], ["C", "2i", 0.4338, 0.5003, 0.7882], ["C", "2i", 0.4364, 0.4137, 0.7024], ["C", "2i", 0.4752, 0.7864, 0.4228], ["H", "2i", 0.041, 0.1327, 0.429], ["H", "2i", 0.042, 0.8816, 0.0865], ["H", "2i", 0.057, 0.2623, 0.875], ["H", "2i", 0.13, 0.4946, 0.5978], ["H", "2i", 0.164, 0.2605, 0.58], ["H", "2i", 0.202, 0.5192, 0.174], ["H", "2i", 0.214, 0.663, 0.3167], ["H", "2i", 0.24, 0.9005, 0.2634], ["H", "2i", 0.262, 0.3652, 0.4519], ["H", "2i", 0.269, 0.2692, 0.0501], ["H", "2i", 0.28, 0.9392, 0.6427], ["H", "2i", 0.293, 0.4926, 0.8433], ["H", "2i", 0.315, 0.2336, 0.2774], ["H", "2i", 0.323, 0.9028, 0.8683], ["H", "2i", 0.35, 0.5657, 0.0384], ["H", "2i", 0.359, 0.7397, 0.482], ["H", "2i", 0.429, 0.6001, 0.7358], ["H", "2i", 0.49, 0.8682, 0.445], ["H", "2i", 0.491, 0.1297, 0.783], ["N", "2i", 0.3017, 0.713, 0.1234]]}}, "values": {"formation_energy_eV_per_atom": -0.055, "energy_above_hull_meV_per_atom": 134, "cohesive_energy_eV_per_atom": 4.76, "band_gap_eV": 3.71, "gap_is_direct": false, "least_direct_gap_eV": 3.73, "density_g_per_cm3": 1.23, "volume_Å3_per_atom": 8.2, "magnetic_order": "none", "covalent_groups_of_non_metals_per_formula_unit": {"C15H19N": 1}, "dimensions_of_bonding": 0, "is_polar": false, "nearest_neighbours_Å": {"C–H": 1.08, "C–C": 1.33, "C–N": 1.46}, "neighbours": {"C1, C4, C5, C6 and C7": "1 H at 1.08 to 1.09 Å and 2 C at 1.39 to 1.40 Å (C–C–C 119 to 121°)", "C2": "3 C (1 at 1.39, 1 at 1.40 and 1 at 1.51 Å)", "C3 and C10": "2 H at 1.09 to 1.11 Å (107° apart), 1 N at 1.46 Å and 1 C at 1.51 to 1.53 Å (N–C–C 104 to 111°)", "C8": "1 H at 1.09 Å and 2 C at 1.33 and 1.50 Å (C–C–C 123°)", "C9, C12, C13 and C15": "2 H at 1.09 to 1.10 Å (105 to 108° apart) and 2 C at 1.50 to 1.53 Å (C–C–C 103 to 113°)", "C11": "1 H at 1.11 Å, 1 N at 1.46 Å and 2 C at 1.50 and 1.52 Å", "C14": "3 C (1 at 1.33, 1 at 1.50 and 1 at 1.51 Å)", "H1, H2, H3, H4, H5, H6, H7, H8, H9, H10, H11, H12, H13, H14, H15, H16, H17, H18 and H19": "1 C at 1.08 to 1.11 Å", "N": "3 C at 1.46 Å"}, "lowest_mixture_of_other_formulas": [{"formula": "CH4", "space_group": "I-43m", "share_of_atoms": 0.571, "formation_energy_eV_per_atom": -0.258, "structure_is_from": "the Materials Project"}, {"formula": "C", "share_of_atoms": 0.314}, {"formula": "NH3", "space_group": "P2_13", "share_of_atoms": 0.114, "formation_energy_eV_per_atom": -0.365, "structure_is_from": "the Materials Project"}], "energy_above_that_mixture_meV_per_atom": 134}, "measured": ["Measured at 100 K: a = 5.811 Å, b = 10.403 Å, c = 10.865 Å, α = 68.86°, β = 87.53° and γ = 79.42° (Klein et al., Organic & Biomolecular Chemistry, 2009; COD 7150574). The relaxed volume is 4.7% smaller. In the measured cell, the relaxed fractional coordinates put every atom but H within 0.08 Å of its measured place, and every H within 0.21 Å. A measured place of H is often rough, above all where it was found with X-rays, which hardly see H and put it too near the atom that it is bonded to."], "notes_on_the_results": {"notes": ["DFT reaches this structure both by itself and after a learned potential has taken the relaxation's first steps. No distortion of lower symmetry was looked for, except any that an order of spins or orbitals brings, so the crystal may be unstable against one.", "The strongest bonds, judged by their lengths, form separate C₁₅H₁₉N groups, and the shortest contact between those is H–H at 2.16 Å. Between atoms other than H it is C–C at 3.55 Å.", "No moments survive from a start with parallel spins.", "The band gap is indirect, from the zone-boundary point k = (0.5, 0.5, 0) to the zone-boundary point k = (0, 0.5, 0). The least direct gap lies at the zone-boundary point k = (0.5, 0.5, 0). Here k is in the reciprocal axes of the conventional cell."]}, "run_times": {"relaxation_and_ground_state": ["The learned potential PET-MAD, first guess at the structure, which DFT may not use (70 atoms): 35 s on 4 vCPUs (AMD EPYC).", "r²SCAN+rVV10 single point, 2 runs (70 atoms, spin-polarised): 11 s (16 k-points) and 14 s (24 k-points) on 16 vCPUs (AMD EPYC).", "r²SCAN+rVV10 relaxation, 4 runs (70 atoms): from 17 s (12 k-points, 9 steps) to 35 s (72 k-points, 2 steps) on 16 vCPUs, summing to 98 s.", "r²SCAN+rVV10 single point with band energies, 3 runs (70 atoms, 24 k-points): from 9 s (bands at 45 k-points) to 24 s (bands at 81 k-points) on 16 vCPUs (AMD EPYC), summing to 44 s.", "Together these used 47 vCPU-minutes."]}}